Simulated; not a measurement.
{"material": "amorphous SiO₂/largely crystalline HfO₂ with an oxide layer of 50% Ba and 50% Nb", "family": "dipole layers between amorphous silica and largely crystalline hafnia", "design": {"dopant": "Ba", "codopant": "Nb", "share": 50}, "added_cations_1e14_per_cm2": {"Ba": 3.63, "Nb": 3.63}, "method": "Learned potentials made this structure. NEP89 quenched the two films, and PET-MAD relaxed them, and then, with every mass set to 25 u, melted the middle of the stack at 5000 K, held it at 3200 K for 4.5 ps, cooled it to 1400 K in 9 ps and then to 100 K, and relaxed it. r²SCAN at 500 eV (PAW, Γ point, dipole correction) then relaxed it for up to 12 steps, towards 0.12 eV/Å. Atoms tagged 0 stayed where the potentials put them, and those tagged 2 moved as one body. The undoped stacks' and crystalline oxides' values were calculated beforehand in the DFT code, with the same PAW files. A threshold shift is the vacuum step of a blank, which is the same stack with a layer of HfO₂, less this stack's.", "check_against_measurements": "This method missed its check: for six elements, differences between mean shifts were 0.32 V off, where 0.25 was allowed and predicting no change gives 0.44. That supports a large change's direction, and not its size. The other quantities are unchecked. No measured shift was compared for Ba. No measured shift was compared for Nb.", "limits": "There is no silicon channel, gate metal or fixed charge, and the layer was put at the interface by hand. The potentials have no explicit long-range electrostatics. PET-MAD's energies favour large dipoles more than r²SCAN's do, so it probably exaggerates differences between layers. The slab's free faces can set its gap. The melt's height is fixed by an assumed volume for each oxide, which the added thickness mostly repeats.", "note": "This is one small glass. Its step scatters from glass to glass by 0.6 to 1.2 V, depending on the layer, so only the mean of many is a prediction. A state's shares are as the DFT code divides it among the atoms, and another division would give other shares.", "zero_of_the_shifts": "The blank only adds HfO₂ to HfO₂, which should shift nothing, yet its vacuum step lies 0.26 ± 0.05 V from that of the stack with no layer, for an unknown cause. So the zero of these shifts is unsure by about that much, and those from the blank were mostly more negative than the measured ones.", "threshold_shift_of_all_cells_V": {"mean": -0.804, "standard_error": 0.074, "cells": 128, "mean_from_the_stack_with_no_layer": -0.539}, "r2SCAN": {"vacuum_step_hafnia_less_silica_eV": 0.148, "slab_gap_eV": 2.838, "highest_filled_state_shares": {"Si": 0.0, "O": 0.94, "Hf": 0.06, "Ba": 0.0, "Nb": 0.0}, "lowest_empty_state_shares": {"Si": 0.0, "O": 0.32, "Hf": 0.06, "Ba": 0.0, "Nb": 0.63}, "threshold_shift_V": -1.308, "largest_force_left_eV_per_angstrom": 0.116, "dopants": {"Ba": {"effective_coordination_number": 6.3, "oxygen_bond_angstrom": 2.785, "share_of_its_oxygens_on_Si": 0.55, "share_of_its_oxygens_on_Hf": 0.32}, "Nb": {"effective_coordination_number": 5.08, "oxygen_bond_angstrom": 1.958, "share_of_its_oxygens_on_Si": 0.0, "share_of_its_oxygens_on_Hf": 0.79}}, "Si_O_Si_bridges": 46, "oxygens_on_one_Si": 4, "O_O_bonds": 0}, "structure_from_the_learned_potentials": {"cell_angstrom": [10.5, 10.5, 30.0], "elements": "Si Si O O Si O Si O Si Si O O O O O O Si O O Si O O Si O O O O O Si O O O O Si O O Si Si O O Si O Si Si O O Si Si O O O O O O Si O O O O O O O Si O O Si O Si Si O O Si O O O O O O Hf O Hf O O O Hf O O O O O O O Hf O O Hf O O O Hf O Hf Hf Hf Hf O Hf O Hf Hf O Hf O O O O O Hf O O Hf Hf O O Hf Hf O O O O O O O O O Hf Hf O O O Hf O Hf Hf Ba O Nb O O Nb O Ba O O O O O Nb O O Ba O Ba Nb O O", "tags": "0101000011100001110111100100111111100110000111000101011000111001111011102221111221112111112212221111212212212112212121122121211112111222112111121111111111111111111111", "positions_angstrom": [[4.026, 0.804, 6.094], [7.764, 3.711, 11.802], [7.85, 9.579, 5.248], [7.797, 6.561, 10.028], [6.425, 9.243, 6.006], [7.815, 1.216, 8.462], [9.622, 6.257, 5.924], [5.628, 2.714, 8.742], [4.884, 7.875, 10.621], [2.726, 2.696, 10.783], [1.192, 2.945, 11.304], [0.784, 2.546, 5.404], [5.471, 4.987, 5.455], [0.204, 5.222, 5.223], [9.85, 6.064, 7.542], [5.603, 7.713, 9.194], [6.895, 2.084, 9.457], [1.748, 9.921, 9.488], [6.724, 6.075, 7.516], [6.508, 6.38, 9.045], [9.608, 1.635, 10.408], [3.489, 3.981, 10.076], [10.218, 3.138, 10.697], [9.876, 7.841, 5.577], [8.093, 5.905, 5.414], [4.571, 9.396, 10.949], [2.8, 4.302, 5.343], [1.184, 4.244, 7.416], [7.468, 6.706, 11.634], [6.28, 1.101, 10.577], [1.425, 6.232, 9.298], [2.468, 1.82, 9.421], [6.854, 2.653, 12.649], [4.702, 4.027, 9.013], [5.656, 5.153, 9.673], [3.598, 0.368, 7.628], [8.024, 10.09, 8.372], [2.025, 6.594, 10.781], [5.922, 7.281, 11.758], [4.524, 2.376, 5.938], [1.084, 0.961, 5.707], [5.212, 10.276, 5.622], [9.383, 9.387, 5.818], [9.152, 0.193, 11.053], [10.229, 4.221, 9.497], [3.538, 2.479, 12.119], [1.238, 4.073, 5.804], [2.177, 0.593, 8.417], [4.113, 4.438, 7.595], [5.372, 0.385, 12.936], [6.049, 7.687, 5.608], [1.806, 5.597, 11.986], [2.629, 0.649, 5.226], [8.461, 9.737, 9.907], [6.583, 1.108, 12.155], [6.734, 9.429, 7.608], [9.28, 9.691, 7.423], [1.032, 0.646, 7.294], [7.605, 3.338, 10.22], [9.369, 3.675, 12.011], [1.392, 8.034, 11.24], [10.432, 10.447, 5.125], [4.257, 4.004, 6.038], [8.046, 0.346, 12.276], [7.225, 5.166, 12.209], [1.491, 9.643, 11.072], [0.024, 10.09, 11.625], [0.467, 5.274, 8.436], [4.108, 9.84, 12.479], [8.391, 7.542, 12.574], [3.617, 6.89, 10.623], [6.55, 6.152, 5.921], [5.48, 9.752, 24.063], [7.945, 8.333, 22.72], [2.93, 9.876, 24.176], [1.285, 3.268, 16.906], [0.781, 6.245, 17.379], [0.247, 0.987, 22.248], [2.246, 3.023, 18.711], [10.453, 9.903, 24.219], [9.781, 1.329, 23.866], [4.189, 8.702, 13.554], [0.202, 8.244, 22.173], [10.492, 4.167, 18.997], [9.548, 4.666, 23.733], [0.804, 8.459, 15.558], [8.841, 1.598, 18.838], [8.338, 4.942, 17.399], [5.436, 4.812, 22.106], [0.237, 4.682, 22.093], [3.041, 6.533, 24.104], [7.969, 4.481, 22.549], [4.861, 1.233, 20.095], [0.545, 2.992, 24.013], [8.414, 6.358, 24.194], [6.701, 9.937, 22.493], [7.205, 3.973, 19.626], [3.59, 4.6, 14.986], [6.449, 6.656, 20.647], [4.679, 5.07, 16.512], [5.509, 1.277, 22.257], [5.198, 8.129, 19.851], [4.184, 8.215, 23.614], [1.874, 2.988, 22.487], [7.644, 10.312, 18.67], [2.697, 8.242, 22.2], [1.586, 9.939, 22.57], [9.025, 6.396, 21.062], [4.236, 1.029, 23.867], [10.269, 1.189, 20.218], [0.933, 8.405, 18.57], [9.606, 8.008, 23.771], [0.354, 6.418, 24.075], [3.319, 1.308, 18.529], [2.775, 4.78, 22.259], [1.469, 2.545, 20.461], [5.762, 1.719, 24.875], [5.394, 4.916, 20.052], [9.231, 2.597, 21.221], [8.632, 2.938, 24.575], [6.91, 6.307, 22.676], [9.156, 4.41, 20.479], [8.02, 0.848, 23.145], [9.157, 9.832, 20.111], [4.304, 4.916, 23.768], [7.319, 6.705, 17.424], [5.985, 6.452, 15.812], [6.231, 1.409, 18.733], [3.049, 4.974, 18.086], [3.461, 2.993, 23.938], [1.332, 10.113, 20.505], [5.282, 8.408, 21.939], [1.232, 6.629, 20.342], [5.533, 6.745, 24.051], [2.714, 1.124, 22.346], [1.668, 6.443, 22.506], [7.415, 2.887, 17.728], [6.518, 8.58, 18.232], [5.993, 4.272, 24.555], [4.204, 3.217, 19.95], [2.33, 10.003, 18.842], [3.405, 8.182, 18.286], [9.956, 7.918, 20.173], [6.822, 2.786, 23.635], [4.406, 4.979, 12.682], [3.988, 9.895, 20.028], [2.324, 6.682, 18.798], [3.838, 6.49, 20.099], [7.744, 0.886, 16.77], [9.843, 1.073, 16.805], [8.941, 7.369, 18.551], [0.17, 6.967, 13.56], [0.204, 0.942, 15.268], [9.153, 2.869, 16.536], [5.622, 5.95, 18.294], [9.376, 9.712, 17.349], [10.475, 4.866, 15.113], [10.303, 4.525, 16.892], [5.784, 3.515, 16.806], [0.793, 0.958, 18.26], [6.619, 8.62, 14.425], [6.482, 10.069, 20.44], [1.627, 2.935, 14.173], [10.23, 8.014, 16.893], [2.564, 10.328, 12.103], [8.684, 7.408, 15.937]]}, "structure_after_r2SCAN": {"cell_angstrom": [10.5, 10.5, 30.0], "elements": "Si Si O O Si O Si O Si Si O O O O O O Si O O Si O O Si O O O O O Si O O O O Si O O Si Si O O Si O Si Si O O Si Si O O O O O O Si O O O O O O O Si O O Si O Si Si O O Si O O O O O O Hf O Hf O O O Hf O O O O O O O Hf O O Hf O O O Hf O Hf Hf Hf Hf O Hf O Hf Hf O Hf O O O O O Hf O O Hf Hf O O Hf Hf O O O O O O O O O Hf Hf O O O Hf O Hf Hf Ba O Nb O O Nb O Ba O O O O O Nb O O Ba O Ba Nb O O", "tags": "0101000011100001110111100100111111100110000111000101011000111001111011102221111221112111112212221111212212212112212121122121211112111222112111121111111111111111111111", "positions_angstrom": [[4.026, 0.804, 6.094], [7.74, 3.671, 11.806], [7.85, 9.579, 5.248], [7.8, 6.527, 10.048], [6.425, 9.243, 6.006], [7.815, 1.216, 8.462], [9.622, 6.257, 5.924], [5.628, 2.714, 8.742], [4.886, 7.836, 10.631], [2.719, 2.675, 10.732], [1.191, 2.891, 11.303], [0.784, 2.546, 5.404], [5.471, 4.987, 5.455], [0.204, 5.222, 5.223], [9.85, 6.064, 7.542], [5.629, 7.711, 9.21], [6.873, 2.055, 9.466], [1.817, 9.949, 9.541], [6.724, 6.075, 7.516], [6.52, 6.368, 9.054], [9.599, 1.625, 10.391], [3.497, 3.974, 10.082], [10.225, 3.114, 10.682], [9.876, 7.841, 5.577], [8.093, 5.905, 5.414], [4.546, 9.346, 10.989], [2.8, 4.302, 5.343], [1.184, 4.244, 7.416], [7.442, 6.674, 11.655], [6.273, 1.055, 10.577], [1.423, 6.255, 9.258], [2.405, 1.896, 9.324], [6.862, 2.594, 12.656], [4.702, 4.025, 9.018], [5.66, 5.144, 9.664], [3.598, 0.368, 7.628], [8.024, 10.09, 8.372], [2.03, 6.591, 10.748], [5.902, 7.232, 11.764], [4.524, 2.376, 5.938], [1.084, 0.961, 5.707], [5.212, 10.276, 5.622], [9.383, 9.387, 5.818], [9.168, 0.172, 11.04], [10.242, 4.22, 9.501], [3.563, 2.303, 12.004], [1.238, 4.073, 5.804], [2.177, 0.593, 8.417], [4.113, 4.438, 7.595], [5.403, 0.315, 12.952], [6.049, 7.687, 5.608], [1.825, 5.518, 11.881], [2.629, 0.649, 5.226], [8.478, 9.721, 9.893], [6.592, 1.049, 12.159], [6.734, 9.429, 7.608], [9.28, 9.691, 7.423], [1.032, 0.646, 7.294], [7.583, 3.302, 10.232], [9.36, 3.678, 11.976], [1.375, 8.001, 11.231], [10.432, 10.447, 5.125], [4.257, 4.004, 6.038], [8.07, 0.323, 12.254], [7.21, 5.123, 12.222], [1.511, 9.599, 11.114], [0.058, 10.124, 11.614], [0.467, 5.274, 8.436], [4.141, 9.76, 12.536], [8.399, 7.48, 12.583], [3.615, 6.871, 10.582], [6.55, 6.152, 5.921], [5.05, 8.71, 23.816], [7.516, 7.29, 22.474], [2.5, 8.833, 23.93], [0.878, 2.189, 16.712], [0.372, 5.218, 17.185], [-0.172, -0.034, 21.998], [1.891, 2.003, 18.512], [10.023, 8.861, 23.973], [9.352, 0.287, 23.62], [4.234, 8.642, 13.627], [-0.224, 7.213, 21.928], [10.049, 3.158, 18.759], [9.119, 3.624, 23.487], [0.524, 7.476, 15.472], [8.433, 0.578, 18.558], [7.919, 3.924, 17.11], [5.016, 3.77, 21.841], [-0.2, 3.633, 21.841], [2.611, 5.491, 23.857], [7.54, 3.438, 22.303], [4.457, 0.182, 19.85], [0.115, 1.95, 23.766], [7.985, 5.316, 23.948], [6.271, 8.895, 22.247], [6.791, 2.975, 19.356], [3.155, 3.85, 14.801], [6.025, 5.634, 20.4], [4.285, 4.105, 16.344], [5.08, 0.234, 22.011], [4.804, 7.089, 19.574], [3.755, 7.173, 23.368], [1.445, 1.946, 22.241], [7.236, 9.304, 18.443], [2.268, 7.2, 21.954], [1.156, 8.896, 22.323], [8.589, 5.368, 20.859], [3.807, -0.013, 23.621], [9.856, 0.156, 19.973], [0.492, 7.386, 18.392], [9.177, 6.966, 23.525], [-0.075, 5.376, 23.829], [2.92, 0.276, 18.302], [2.345, 3.738, 22.013], [1.048, 1.521, 20.209], [5.332, 0.677, 24.628], [4.98, 3.899, 19.801], [8.791, 1.549, 20.957], [8.202, 1.896, 24.329], [6.481, 5.265, 22.43], [8.734, 3.381, 20.266], [7.59, -0.194, 22.899], [8.738, 8.812, 19.865], [3.874, 3.874, 23.522], [6.926, 5.699, 17.102], [5.595, 5.394, 15.521], [5.837, 0.402, 18.501], [2.653, 3.945, 17.885], [3.031, 1.951, 23.691], [0.932, 9.095, 20.264], [4.849, 7.383, 21.679], [0.788, 5.585, 20.107], [5.103, 5.703, 23.804], [2.285, 0.082, 22.099], [1.238, 5.4, 22.259], [7.001, 1.884, 17.471], [6.128, 7.599, 17.898], [5.563, 3.229, 24.308], [3.798, 2.179, 19.723], [1.922, 8.965, 18.6], [2.958, 7.137, 18.005], [9.512, 6.88, 19.963], [6.392, 1.744, 23.389], [4.307, 4.878, 12.831], [3.588, 8.843, 19.757], [1.896, 5.659, 18.582], [3.419, 5.476, 19.864], [7.3, -0.128, 16.466], [9.486, 0.078, 16.576], [8.518, 6.344, 18.316], [-0.122, 6.038, 13.444], [-0.177, -0.08, 15.041], [8.737, 1.847, 16.269], [5.218, 5.02, 18.064], [8.935, 8.715, 17.061], [10.19, 3.861, 14.927], [9.908, 3.48, 16.679], [5.329, 2.493, 16.591], [0.386, -0.117, 18.031], [6.606, 8.475, 14.642], [6.065, 9.03, 20.172], [1.554, 1.971, 14.068], [9.849, 7.006, 16.713], [2.565, 10.233, 12.213], [8.338, 6.416, 15.685]]}, "run_times": ["melt and quench of 2 cells with the learned potential PET-MAD, 64 runs (166 atoms): 2,887 to 5,037 s each on 4 vCPUs (AMD EPYC, Intel Xeon).", "r²SCAN relaxation, 128 runs (166 atoms): 111 to 1,310 s each on 16 vCPUs (AMD EPYC, Intel Xeon).", "HSE06 single point, 4 runs (166 atoms): 377 to 458 s each on 16 vCPUs (AMD EPYC)."]}